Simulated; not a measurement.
{"formula": "NiTi6N4", "space_group": "Cmcm", "property": "relaxed structure and formation energy", "method": {"name": "r²SCAN", "program": "dft", "known_error": "On compounds other than oxides and halides in our tests, it missed measured formation enthalpies by 0.06 eV per atom and volumes by 1.6% on average. Its competing phases and elements may have used any of our builds. Put on one zero, their energies agreed within 0.13 meV per atom in nine of ten, but about one magnetic run in fifty ended in another state."}, "notes": ["A learned potential took the relaxation's first steps, and DFT finished it. No distortion of lower symmetry was looked for, except any that an order of spins or orbitals brings, so the crystal may be unstable against one.", "The hull is built from a list of measured and predicted phases of these elements, in the same method. Most of those were relaxed by a learned potential and then loosely by DFT, which in a few left the potential's cell as it was.", "In our tests the cohesive energies of 22 transition metals missed by 0.4 eV per atom on average, and a compound carries its elements' errors in proportion.", "The states at the Fermi level are averaged over about 0.1 eV.", "A label such as Ti1 counts that element's sites, in the structure's order.", "Our list of phases has no other structure of this formula, so none was compared."], "values": {"formation_energy_eV_per_atom": -1.573, "energy_above_hull_meV_per_atom": 2, "cohesive_energy_eV_per_atom": 6.29, "band_gap_eV": 0.0, "states_at_fermi_level_per_eV_per_atom": 0.47, "unenhanced_sommerfeld_coefficient_mJ_per_K2_per_mol_of_atoms": 1.11, "density_g_per_cm3": 5.55, "volume_Å3_per_atom": 10.92, "magnetic_order": "none", "dimensions_of_bonding": 3, "is_polar": false, "nearest_neighbours_Å": {"Ti–N": 2.03, "Ni–Ti": 2.42}, "neighbours": {"Ni": "8 Ti (2 at 2.42, 4 at 2.48 and 2 at 2.93 Å)", "Ti1": "6 N (2 at 2.13 and 4 at 2.14 Å) and 12 Ti at 2.86 to 3.07 Å [TiN₆ octahedron]", "Ti2": "2 N at 2.11 Å (146° apart), 2 Ni at 2.42 Å and 10 Ti (4 at 2.90, 2 at 3.02 and 4 at 3.16 Å)", "Ti3": "5 N (1 at 2.08, 2 at 2.11 and 2 at 2.16 Å), 12 Ti at 2.89 to 3.16 Å and 1 Ni at 2.93 Å", "Ti4": "3 N (1 at 2.03 and 2 at 2.07 Å), 2 Ni at 2.48 Å and 10 Ti at 2.86 to 3.07 Å", "N1 and N2": "6 Ti at 2.03 to 2.16 Å"}, "shortest_distances_of_other_pairs_Å": {"Ni–Ni": 3.02}, "lowest_mixture_of_other_formulas": [{"formula": "Ti6N5", "space_group": "C2/m", "share_of_atoms": 0.719, "formation_energy_eV_per_atom": -1.854, "structure_is_from": "Alexandria"}, {"formula": "Ti4Ni2N", "space_group": "Fd-3m", "share_of_atoms": 0.259, "formation_energy_eV_per_atom": -0.895, "structure_is_by_analogy": true}, {"formula": "TiNi3", "space_group": "P6_3/mmc", "share_of_atoms": 0.023, "formation_energy_eV_per_atom": -0.465, "structure_is_from": "the Materials Project"}], "energy_above_that_mixture_meV_per_atom": 2}, "structure": {"cell": {"a": 3.015, "b": 10.124, "c": 15.743}, "sites": [["Ni", "4c", 0, 0.1607, 0.25], ["Ti", "4a", 0, 0, 0], ["Ti", "4c", 0, 0.8472, 0.25], ["Ti", "8f", 0, 0.2766, 0.0795], ["Ti", "8f", 0, 0.4611, 0.6526], ["N", "8f", 0, 0.0926, 0.6216], ["N", "8f", 0, 0.363, 0.5401]], "relaxed_in": "r²SCAN", "before_relaxation": {"source": "a calculated one from the Alexandria database", "space_group": "Cmcm", "cell": {"a": 3.033, "b": 10.177, "c": 15.821}, "sites": [["Ni", "4c", 0, 0.1609, 0.25], ["Ti", "4a", 0, 0, 0], ["Ti", "4c", 0, 0.8469, 0.25], ["Ti", "8f", 0, 0.277, 0.079], ["Ti", "8f", 0, 0.4618, 0.6517], ["N", "8f", 0, 0.0929, 0.622], ["N", "8f", 0, 0.3628, 0.5403]]}}, "notes_on_the_results": {"notes": ["Through its 2 to 6 N, each Ti shares edges with 0 to 12 Ti, and corners with 6 to 10 Ti (Ti–N–Ti 88 to 179°). That count leaves out Ni.", "The formation energy is relative to ferromagnetic fcc Ni, ω-Ti (lower in r²SCAN than its usual form) and N₂ molecules.", "The relaxed crystal is itself among the listed phases, one from Alexandria.", "No lower state came from starting with parallel or opposed spins."]}, "run_times": {"relaxation_and_ground_state": ["The learned potential PET-OMat, first guess at the structure, which DFT may not use (22 atoms): 9 s on 4 vCPUs (Intel Xeon).", "r²SCAN single point, 5 runs (spin-polarised): from 7 s (22 atoms, 48 k-points) to 1.8 min (44 atoms, 80 k-points, light settings) on 16 vCPUs, summing to 3.3 min.", "r²SCAN single point, 5 runs (22 atoms): from 24 s to 61 s (both of those: 160 k-points, spin-polarised, light settings) on 4 vCPUs, summing to 3.1 min.", "r²SCAN relaxation (22 atoms, 160 k-points, 6 steps): 12 s on 16 vCPUs (AMD EPYC).", "r²SCAN single point with band energies (22 atoms, 216 k-points, bands at 188 k-points): 21 s on 16 vCPUs (AMD EPYC).", "Together these used 75 vCPU-minutes."]}}